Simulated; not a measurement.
{"formula": "BeSiN2", "space_group": "Pna2_1", "property": "Raman spectrum", "method": {"name": "harmonic modes at Γ, from force constants, Born charges and Raman tensors by perturbation theory in r²SCAN, with Placzek's formula for a powder's areas at 532 nm and 300 K, off resonance", "program": "The DFT code, with our own scripts for the modes, their symmetries and their areas", "known_error": "In our tests on 40 insulators, half of 110 measured Raman lines were met within 1.4%, and nine in ten within 7%; the line of largest area was the one that is measured strongest in 8 of 10 crystals (whose spectra we took from memory), and no efficiency was set against a measured one."}, "notes": ["Strongest means of largest area. Widths aren't calculated, and a narrow line may stand taller.", "Stability away from Γ wasn't calculated.", "The remaining notes are on the crystal's structure and ground state.", "The gap in r²SCAN is typically 20 to 30% too narrow, by our tests."], "values": {"lines_allowed_by_symmetry": 45, "strongest_line_cm-1": 719, "strongest_line_percent_of_area": 41, "strongest_line_efficiency_1e-9_per_cm_per_sr": 58, "total_efficiency_1e-9_per_cm_per_sr": 140, "lines": [{"frequency_cm-1": 304, "symmetry": "A1", "area_percent_of_strongest": 3, "kinetic_energy_and_motion": "Si 62%, N 34%"}, {"frequency_cm-1": 634, "symmetry": "A1", "area_percent_of_strongest": 8, "kinetic_energy_and_motion": "Be 61%, N 38%; stretches Be–N"}, {"frequency_cm-1": 638, "symmetry": "A1", "area_percent_of_strongest": 10, "kinetic_energy_and_motion": "Be 59%, N 39%; stretches Be–N"}, {"frequency_cm-1": 666, "symmetry": "A1", "area_percent_of_strongest": 7, "kinetic_energy_and_motion": "Be 77%, N 16%; stretches Be–N"}, {"frequency_cm-1": 719, "symmetry": "A1", "area_percent_of_strongest": 100, "kinetic_energy_and_motion": "N 93%"}, {"frequency_cm-1": 731, "symmetry": "A2", "area_percent_of_strongest": 7, "kinetic_energy_and_motion": "Be 43%, N 40%, Si 17%; stretches Be–N"}, {"frequency_cm-1": 731, "symmetry": "B1", "area_percent_of_strongest": 17, "kinetic_energy_and_motion": "Be 44%, N 39%, Si 17%; stretches Be–N"}, {"frequency_cm-1": 759, "symmetry": "A1", "area_percent_of_strongest": 14, "kinetic_energy_and_motion": "N 58%, Si 40%; stretches Si–N"}, {"frequency_cm-1": 893, "symmetry": "A1", "area_percent_of_strongest": 11, "kinetic_energy_and_motion": "N 81%, Si 18%; stretches Si–N"}, {"frequency_cm-1": 953, "symmetry": "A2", "area_percent_of_strongest": "<1", "kinetic_energy_and_motion": "N 76%, Si 15%; stretches Si–N"}], "other_lines_cm-1": [315, 317, 344, 406, 426, 436, 456, 462, 516, 530, 542, 545, 551, 555, 588, 595, 625, 641, 644, 663, 677, 680, 687, 731], "optical_modes_by_where_symmetry_allows_them": {"Raman": "12A2", "Raman and infrared": "11A1 + 11B1 + 11B2"}, "mean_electronic_permittivity": 4.27}, "structure": {"cell": {"a": 4.971, "b": 5.741, "c": 4.673}, "sites": [["Be", "4a", 0.083, 0.1252, 0], ["Si", "4a", 0.0851, 0.625, -0.0003], ["N", "4a", 0.0847, 0.1281, 0.3795], ["N", "4a", 0.079, 0.6221, 0.374]], "relaxed_in": "r²SCAN", "starting_structure": "a measured one from the Crystallography Open Database"}, "ground_state": {"method": "r²SCAN", "program": "dft", "energy_above_hull_meV_per_atom": 0, "magnetic_order": "none"}, "notes_on_the_results": {"notes": ["Of the 45 lines, 10 are described in full, and 11 of the highest aren't listed at all. What is described has about 72% of the area, and takes in the 8 strongest.", "Polar modes are given at their transverse frequencies, with only the Raman area that is scattered near those. Their longitudinal and oblique waves scatter at other frequencies, up to 1105 cm⁻¹, and are left out of the lines, the total and the shares."]}, "run_times": {"this_property": ["r²SCAN DFPT Γ-point phonons, permittivity and Born charges with their ground state (16 atoms, 72 k-points, 288-point k-mesh for the field's response in a reduced basis): 1.9 min on 16 vCPUs (AMD EPYC).", "r²SCAN DFPT Raman tensors and χ⁽²⁾ with their ground state (16 atoms, 48 k-points, 6×6×6 k-mesh for the field's response in a reduced basis): 4.6 min on 16 vCPUs (AMD EPYC).", "Together these used 1.7 vCPU-hours."]}}